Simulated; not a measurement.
{"material": "amorphous SiO₂/largely crystalline HfO₂ with an oxide layer of 75% Ti and 25% Pr", "family": "dipole layers between amorphous silica and largely crystalline hafnia", "design": {"dopant": "Ti", "codopant": "Pr", "share": 25}, "added_cations_1e14_per_cm2": {"Pr": 1.81, "Ti": 5.44}, "method": "Learned potentials made this structure. NEP89 quenched the two films, and PET-MAD relaxed them, and then, with every mass set to 25 u, melted the middle of the stack at 5000 K, held it at 3200 K for 4.5 ps, cooled it to 1400 K in 9 ps and then to 100 K, and relaxed it. r²SCAN in our DFT code at 500 eV (PAW, Γ point, dipole correction) then relaxed it for up to 12 steps, towards 0.12 eV/Å. Atoms tagged 0 stayed where the potentials put them, and those tagged 2 moved as one body. The undoped stacks' and crystalline oxides' values were calculated beforehand in our DFT code, with the same PAW files. A threshold shift is the vacuum step of a blank, which is the same stack with a layer of HfO₂, less this stack's. The learned potential is poor for open 4f shells, so it melted La in place of Pr, and only the DFT relaxation tells the two apart. There Pr is trivalent, with its 4f electrons held in the core, so their levels are left out of the gap.", "check_against_measurements": "This method missed its check: for six elements, differences between mean shifts were 0.32 V off, where 0.25 was allowed and predicting no change gives 0.44. That supports a large change's direction, and not its size. The other quantities are unchecked. No measured shift was compared for Pr. Measured with Ti alone, in other stacks: about +0.25 V for 1 nm of its oxide (Maeng et al., Applied Physics Letters 96, 082905, 2010).", "limits": "There is no silicon channel, gate metal or fixed charge, and the layer was put at the interface by hand. The potentials have no explicit long-range electrostatics. PET-MAD's energies favour large dipoles more than r²SCAN's do, so it probably exaggerates differences between layers. The slab's free faces can set its gap. The melt's height is fixed by an assumed volume for each oxide, which the added thickness mostly repeats.", "note": "This is one small glass. Its step scatters from glass to glass by 0.6 to 1.2 V, depending on the layer, so only the mean of many is a prediction. A state's shares are as our DFT code divides it among the atoms, and another division would give other shares.", "caution": "Some of these results are doubtful; see the notes after them.", "zero_of_the_shifts": "The blank only adds HfO₂ to HfO₂, which should shift nothing, yet its vacuum step lies 0.26 ± 0.05 V from that of the stack with no layer, for an unknown cause. So the zero of these shifts is unsure by about that much, and those from the blank were mostly more negative than the measured ones. This layer's mean shift is negative from the blank and positive from the stack with no layer, so the calculation doesn't show which way it moves a threshold.", "threshold_shift_of_all_cells_V": {"mean": -0.144, "standard_error": 0.068, "cells": 127, "mean_from_the_stack_with_no_layer": 0.122}, "r2SCAN": {"vacuum_step_hafnia_less_silica_eV": -1.084, "slab_gap_eV": 3.26, "highest_filled_state_shares": {"O": 0.95, "Si": 0.0, "Hf": 0.05, "Ti": 0.0, "Pr": 0.0}, "lowest_empty_state_shares": {"O": 0.24, "Si": 0.0, "Hf": 0.02, "Ti": 0.73, "Pr": 0.01}, "threshold_shift_V": -0.285, "largest_force_left_eV_per_angstrom": 0.139, "dopants": {"Pr": {"effective_coordination_number": 5.25, "oxygen_bond_angstrom": 2.417, "share_of_its_oxygens_on_Si": 0.3, "share_of_its_oxygens_on_Hf": 0.6}, "Ti": {"effective_coordination_number": 4.57, "oxygen_bond_angstrom": 1.879, "share_of_its_oxygens_on_Si": 0.23, "share_of_its_oxygens_on_Hf": 0.59}}, "Si_O_Si_bridges": 43, "oxygens_on_one_Si": 10, "O_O_bonds": 0}, "structure_from_the_learned_potentials": {"cell_angstrom": [10.5, 10.5, 29.0], "elements": "O O Si O O O O Si Si O O Si O O O Si O O Si Si Si O O Si O O O Si O O Si Si O O O O O Si Si O O O Si Si O O Si O O Si O O O O O O O O O Si O Si Si O O O O Si Si O O Si Hf O O O Hf Hf O O O Hf O Hf O Hf Hf O O Hf Hf O O O O Hf O O O O Hf Hf O Hf Hf O O O O O O O O O Hf Hf Hf Hf O O O O O Hf O O Hf O O O O Hf O O O Hf Hf O O O Hf O O O Ti O O Ti O O O O Ti O O O O O O O Pr Ti Ti Pr Ti O O", "tags": "10001011101011000110110111110011001110110101000100010101111001010000100011221212111121222222212221121212211211221112122212211111111212221122122111111111111111111111111", "positions_angstrom": [[9.8, 3.315, 9.849], [0.514, 7.755, 7.977], [7.578, 5.099, 6.015], [5.448, 2.96, 7.369], [7.524, 5.938, 13.971], [6.96, 9.418, 5.798], [9.648, 7.199, 13.362], [8.953, 4.658, 10.263], [2.53, 0.648, 9.325], [1.35, 4.02, 5.431], [7.602, 7.593, 11.88], [0.034, 3.964, 6.415], [1.28, 1.712, 9.14], [1.209, 8.743, 13.631], [3.249, 5.728, 5.661], [6.077, 6.374, 8.269], [7.47, 6.648, 5.441], [9.659, 5.953, 9.538], [10.242, 1.78, 9.654], [3.808, 7.034, 6.425], [6.098, 3.766, 10.844], [7.443, 4.09, 9.987], [5.039, 7.69, 5.596], [9.38, 10.328, 11.639], [1.058, 1.818, 13.397], [8.154, 10.462, 10.56], [5.702, 0.944, 10.511], [4.998, 6.203, 11.224], [6.71, 7.757, 7.702], [0.316, 5.029, 7.607], [6.712, 10.476, 9.741], [0.367, 7.903, 12.56], [4.504, 6.445, 7.799], [2.979, 3.756, 7.502], [5.4, 7.221, 15.206], [3.463, 2.02, 12.885], [8.876, 5.148, 11.825], [4.164, 3.02, 8.326], [1.967, 9.036, 15.023], [2.638, 0.57, 10.935], [4.05, 3.232, 5.178], [1.82, 5.929, 9.525], [5.555, 2.891, 5.763], [8.386, 6.433, 12.701], [9.461, 0.794, 8.609], [3.743, 1.508, 8.735], [9.966, 0.881, 7.08], [6.193, 8.98, 10.131], [0.534, 10.145, 6.767], [2.902, 4.169, 5.911], [2.411, 9.718, 8.506], [5.866, 6.307, 9.846], [6.595, 4.036, 5.251], [5.831, 5.011, 11.918], [0.008, 2.388, 6.803], [8.963, 0.008, 13.153], [5.01, 7.601, 11.987], [3.515, 5.689, 11.307], [1.18, 6.652, 11.919], [0.559, 6.25, 8.618], [9.084, 4.483, 5.849], [6.294, 8.545, 11.7], [1.488, 8.949, 7.421], [4.826, 3.617, 9.771], [8.576, 0.774, 6.269], [6.12, 1.372, 5.588], [6.996, 5.216, 7.55], [7.029, 0.372, 6.524], [1.96, 5.496, 11.093], [2.605, 8.134, 6.535], [6.599, 0.377, 8.148], [6.583, 7.89, 6.078], [9.926, 2.755, 16.874], [2.972, 5.6, 20.147], [6.51, 5.5, 23.814], [1.591, 0.252, 22.008], [4.428, 3.536, 19.703], [2.702, 8.999, 22.29], [10.346, 1.115, 11.141], [9.368, 3.75, 21.809], [5.915, 3.608, 18.127], [1.684, 5.558, 18.557], [6.065, 1.444, 14.284], [7.023, 5.362, 18.486], [4.068, 2.002, 23.778], [1.776, 8.952, 18.193], [0.116, 0.249, 23.395], [4.121, 0.253, 21.814], [9.316, 2.002, 23.769], [2.705, 2.002, 22.298], [7.952, 5.499, 22.286], [9.315, 5.505, 23.765], [6.511, 8.995, 23.814], [3.08, 1.994, 20.236], [1.259, 2.0, 23.822], [5.366, 0.246, 23.399], [4.118, 3.749, 21.814], [0.272, 9.368, 19.476], [7.225, 5.314, 16.431], [6.837, 3.747, 22.007], [4.416, 7.221, 19.689], [5.365, 7.247, 23.392], [2.828, 10.407, 14.785], [5.366, 3.748, 23.4], [7.954, 1.999, 22.292], [8.266, 5.415, 20.169], [5.484, 5.431, 19.866], [1.588, 3.75, 22.008], [0.33, 4.141, 18.05], [2.939, 8.886, 20.156], [9.366, 7.249, 21.803], [6.838, 0.248, 22.004], [3.163, 7.268, 18.046], [5.733, 7.082, 17.906], [7.118, 1.979, 18.416], [0.113, 3.75, 23.397], [5.278, 1.086, 12.462], [2.702, 5.502, 22.292], [1.258, 5.502, 23.816], [9.37, 0.254, 21.807], [8.273, 7.107, 18.295], [4.116, 7.247, 21.808], [6.511, 1.996, 23.818], [4.056, 0.225, 19.696], [8.062, 1.722, 20.15], [3.002, 0.011, 18.069], [9.789, 0.613, 19.783], [3.112, 3.837, 18.214], [5.435, 9.068, 19.532], [5.475, 1.702, 19.582], [2.132, 5.506, 16.467], [0.113, 7.249, 23.389], [8.244, 9.062, 19.97], [1.585, 7.25, 21.997], [4.068, 8.998, 23.764], [7.952, 8.998, 22.284], [7.019, 8.792, 18.266], [9.449, 1.092, 17.812], [6.836, 7.249, 21.997], [1.26, 8.996, 23.814], [9.643, 7.37, 19.688], [9.317, 9.0, 23.76], [4.066, 5.502, 23.77], [8.493, 3.63, 18.332], [3.976, 6.689, 16.279], [0.26, 5.526, 20.121], [6.844, 0.196, 17.549], [7.081, 6.889, 15.562], [2.958, 7.796, 15.305], [8.289, 2.555, 15.756], [1.634, 3.93, 11.428], [10.285, 8.958, 11.449], [2.924, 3.865, 16.421], [4.438, 4.94, 15.86], [3.856, 2.588, 15.389], [6.166, 9.763, 12.75], [7.613, 8.537, 16.175], [1.335, 2.633, 15.94], [0.152, 2.346, 19.993], [0.584, 7.205, 18.28], [7.771, 0.154, 15.036], [9.781, 3.988, 19.814], [1.869, 2.091, 11.877], [6.257, 3.711, 14.718], [2.48, 1.651, 14.642], [1.058, 9.269, 16.333], [6.342, 2.737, 12.085]]}, "structure_after_r2SCAN": {"cell_angstrom": [10.5, 10.5, 29.0], "elements": "O O Si O O O O Si Si O O Si O O O Si O O Si Si Si O O Si O O O Si O O Si Si O O O O O Si Si O O O Si Si O O Si O O Si O O O O O O O O O Si O Si Si O O O O Si Si O O Si Hf O O O Hf Hf O O O Hf O Hf O Hf Hf O O Hf Hf O O O O Hf O O O O Hf Hf O Hf Hf O O O O O O O O O Hf Hf Hf Hf O O O O O Hf O O Hf O O O O Hf O O O Hf Hf O O O Hf O O O Ti O O Ti O O O O Ti O O O O O O O Pr Ti Ti Pr Ti O O", "tags": "10001011101011000110110111110011001110110101000100010101111001010000100011221212111121222222212221121212211211221112122212211111111212221122122111111111111111111111111", "positions_angstrom": [[9.822, 3.323, 9.83], [0.514, 7.755, 7.977], [7.578, 5.099, 6.015], [5.448, 2.96, 7.369], [7.517, 5.951, 13.928], [6.96, 9.418, 5.798], [9.672, 7.208, 13.327], [8.975, 4.66, 10.254], [2.523, 0.648, 9.303], [1.35, 4.02, 5.431], [7.666, 7.535, 11.778], [0.034, 3.964, 6.415], [1.285, 1.716, 9.092], [1.215, 8.795, 13.554], [3.249, 5.728, 5.661], [6.077, 6.374, 8.269], [7.47, 6.648, 5.441], [9.667, 5.963, 9.539], [10.261, 1.79, 9.639], [3.808, 7.034, 6.425], [6.141, 3.753, 10.818], [7.467, 4.125, 9.948], [5.039, 7.69, 5.596], [9.441, 10.312, 11.593], [1.264, 1.692, 13.388], [8.178, 10.453, 10.559], [5.724, 0.915, 10.519], [5.024, 6.186, 11.23], [6.71, 7.757, 7.702], [0.316, 5.029, 7.607], [6.735, 10.457, 9.736], [0.387, 7.908, 12.504], [4.504, 6.445, 7.799], [2.979, 3.756, 7.502], [5.593, 7.358, 15.509], [3.643, 1.985, 12.79], [8.918, 5.108, 11.833], [4.164, 3.02, 8.326], [2.272, 8.872, 14.768], [2.596, 0.535, 10.907], [4.05, 3.232, 5.178], [1.824, 5.91, 9.51], [5.555, 2.891, 5.763], [8.42, 6.419, 12.671], [9.461, 0.794, 8.609], [3.743, 1.508, 8.735], [9.966, 0.881, 7.08], [6.221, 8.96, 10.112], [0.534, 10.145, 6.767], [2.902, 4.169, 5.911], [2.411, 9.718, 8.506], [5.871, 6.306, 9.843], [6.595, 4.036, 5.251], [5.835, 4.968, 11.899], [0.008, 2.388, 6.803], [9.119, -0.027, 13.125], [5.087, 7.572, 12.017], [3.529, 5.717, 11.293], [1.188, 6.634, 11.899], [0.559, 6.25, 8.618], [9.084, 4.483, 5.849], [6.364, 8.504, 11.671], [1.488, 8.949, 7.421], [4.847, 3.6, 9.767], [8.576, 0.774, 6.269], [6.12, 1.372, 5.588], [6.996, 5.216, 7.55], [7.029, 0.372, 6.524], [1.983, 5.485, 11.079], [2.605, 8.134, 6.535], [6.599, 0.377, 8.148], [6.583, 7.89, 6.078], [10.394, 2.65, 16.778], [3.567, 5.462, 20.022], [7.11, 5.351, 23.714], [2.191, 0.103, 21.908], [5.009, 3.401, 19.575], [3.302, 8.85, 22.19], [10.372, 1.124, 11.118], [9.968, 3.601, 21.709], [6.5, 3.506, 18.014], [2.238, 5.337, 18.488], [6.401, 1.411, 14.238], [7.622, 5.246, 18.445], [4.668, 1.853, 23.678], [2.402, 8.806, 18.119], [0.716, 0.099, 23.295], [4.721, 0.103, 21.714], [9.917, 1.852, 23.669], [3.305, 1.852, 22.199], [8.552, 5.35, 22.186], [9.915, 5.355, 23.665], [7.112, 8.846, 23.714], [3.681, 1.87, 20.124], [1.859, 1.851, 23.722], [5.967, 0.097, 23.299], [4.719, 3.6, 21.715], [0.869, 9.235, 19.362], [7.667, 5.216, 16.359], [7.438, 3.598, 21.907], [5.014, 7.074, 19.552], [5.965, 7.098, 23.292], [3.174, 10.226, 14.508], [5.966, 3.599, 23.3], [8.554, 1.85, 22.192], [8.859, 5.248, 20.099], [6.064, 5.262, 19.805], [2.188, 3.601, 21.908], [0.96, 3.834, 18.042], [3.535, 8.702, 20.016], [9.966, 7.099, 21.703], [7.438, 0.099, 21.904], [3.794, 7.106, 17.792], [6.493, 6.976, 18.03], [7.715, 1.878, 18.256], [0.713, 3.6, 23.297], [5.496, 1.069, 12.492], [3.302, 5.352, 22.192], [1.858, 5.353, 23.716], [9.97, 0.104, 21.707], [8.972, 6.977, 18.211], [4.716, 7.098, 21.708], [7.111, 1.847, 23.718], [4.663, 0.098, 19.591], [8.666, 1.636, 20.018], [3.585, -0.108, 17.972], [10.378, 0.475, 19.703], [3.744, 3.748, 18.021], [6.03, 8.964, 19.476], [6.058, 1.569, 19.412], [2.452, 5.321, 16.348], [0.713, 7.1, 23.289], [8.871, 8.925, 19.93], [2.185, 7.101, 21.897], [4.668, 8.848, 23.664], [8.552, 8.849, 22.184], [7.659, 8.667, 18.272], [10.088, 0.998, 17.727], [7.436, 7.1, 21.897], [1.86, 8.847, 23.714], [10.291, 7.24, 19.612], [9.917, 8.851, 23.66], [4.666, 5.353, 23.67], [9.093, 3.55, 18.222], [4.005, 6.536, 15.904], [0.846, 5.335, 20.035], [7.452, 0.044, 17.501], [7.286, 6.837, 15.63], [3.121, 7.495, 14.676], [8.555, 2.334, 15.916], [1.689, 3.914, 11.426], [10.316, 8.93, 11.356], [3.353, 3.696, 16.258], [4.716, 4.838, 15.477], [4.219, 2.361, 15.3], [6.308, 9.711, 12.734], [8.076, 8.383, 16.114], [1.745, 2.538, 15.796], [0.768, 2.155, 20.007], [1.256, 7.043, 18.253], [7.988, 0.046, 15.039], [10.361, 3.788, 19.748], [1.977, 2.068, 11.85], [6.659, 3.65, 14.729], [2.804, 1.492, 14.513], [1.673, 9.023, 16.25], [6.514, 2.727, 12.033]]}, "notes_on_the_results": {"known_limit": "Where our DFT code holds a lanthanide's 4f shell in the core, it uses pslibrary's PAW files with an added f projector. That projector was set by agreement with VASP, so a repeat in VASP isn't wholly independent. "}, "run_times": ["melt and quench of 2 cells with the learned potential PET-MAD, 64 runs (167 atoms): 2,218 to 6,392 s each on 4 vCPUs (AMD EPYC, Intel Xeon).", "r²SCAN relaxation in our DFT code, 128 runs (167 atoms): 130 to 1,013 s each on 16 vCPUs (AMD EPYC, Intel Xeon).", "HSE06 single point in our DFT code, 4 runs (167 atoms): 500 to 757 s each on 16 vCPUs (AMD EPYC)."]}